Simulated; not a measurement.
{"formula": "Ba2Pd2Ga", "space_group": "Immm", "property": "Bader charges", "method": {"name": "r²SCAN, with Bader's analysis of the density", "program": "our DFT code", "known_error": "In our tests on over 100 crystals, our DFT code's and VASP's mean charges of an element differed by 0.01 e in the median, and by about 0.3 e at most, in perchlorates, where our DFT code's match a calculation with all the electrons."}, "notes": ["A Bader charge is not an oxidation state: in a salt it's usually smaller, and in an alloy it also counts how the atoms share the space.", "Our own script averages the atoms' charges, and gives any maximum of the density on a bond between two like atoms of a non-metal or metalloid to those atoms.", "Electrons between the atoms, as in an electride, count as an atom's unless the density has a maximum there."], "caution": "The crystal's structure or ground state is in some doubt; see the notes after the results.", "values": {"mean_charges_e": {"Ba": 1.13, "Pd": -0.98, "Ga": -0.29}, "mean_basin_volumes_Å3": {"Ba": 28.4, "Pd": 26.6, "Ga": 24.4}}, "structure": {"cell": {"a": 4.416, "b": 5.97, "c": 10.209}, "sites": [["Ba", "4i", 0, 0, 0.3118], ["Pd", "4g", 0, 0.2335, 0], ["Ga", "2b", 0, 0.5, 0.5]], "relaxed_in": "r²SCAN", "starting_structure": "a calculated one from the Alexandria database"}, "ground_state": {"method": "r²SCAN", "program": "our DFT code", "energy_above_hull_meV_per_atom": 49, "magnetic_order": "none"}, "notes_on_the_results": {"notes": ["The remaining notes are on the crystal's structure and ground state.", "Another structure of this formula, one built by analogy with a form of Ca₂Pd₂Ga, in space group C2/c, lies 25 meV per atom below the crystal."]}, "run_times": {"this_property": ["Our DFT code, r²SCAN single point with Bader charges (5 atoms, 800 k-points): 39 s on 4 vCPUs (Intel Xeon)."]}}